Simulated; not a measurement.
{"material": "amorphous C₃₄Si₂₉H₁₉N₁₈ at 2.584 g/cm³", "nominal_atomic_percent": {"C": 34.0, "H": 19.0, "N": 18.0, "Si": 29.0}, "how_its_cells_were_made": "Learned potentials (NEPs) cooled 6 melts of about 114 atoms (starting temperature 4000 K) at 8.7 to 35 K/ps, at the stated density. Of several coolings of each, the amorphous one of lowest energy was annealed by the learned potential PET-MAD. The amorphous ones were 6 from NEP89. VASP, in r²SCAN+rVV10 without spin, then relaxed each glass's atoms at 0 K. Springs hindered gas molecules from forming while it was hot. The density is an input. So fast a quench leaves far more dangling bonds than a real film has, and the composition may really crystallise or unmix.", "cell": "Number 5 of 6. One cell's values scatter about the glass's.", "atoms_in_the_cell": {"C": 38, "H": 22, "N": 20, "Si": 33}, "structure": {"method": "A learned potential's quench, last relaxed in r²SCAN+rVV10 by our DFT code.", "cubic_cell_side_angstrom": 10.27, "positions_angstrom": {"C": [[5.56, 9.15, 7.88], [9.41, 10.01, 6.67], [2.93, 10.12, 7.58], [6.66, 0.59, 1.77], [7.45, 4.81, 6.77], [1.55, 6.58, 5.93], [5.53, 8.53, 3.6], [4.44, 4.02, 6.78], [6.56, 8.8, 8.84], [3.49, 6.3, 7.43], [8.98, 3.89, 9.13], [9.1, 2.16, 6.14], [9.51, 9.58, 8.2], [6.8, 3.35, 4.3], [0.83, 3.86, 1.59], [9.73, 4.53, 4.71], [3.35, 4.73, 3.85], [2.14, 3.98, 4.27], [9.21, 7.58, 4.87], [7.74, 5.84, 2.72], [9.67, 7.94, 8.06], [6.12, 1.99, 1.47], [7.58, 4.64, 1.81], [9.89, 4.94, 9.2], [8.41, 0.84, 6.28], [1.92, 9.33, 7.16], [4.58, 4.21, 3.95], [3.6, 4.77, 7.73], [2.97, 6.72, 6.11], [3.94, 1.34, 3.9], [6.75, 8.76, 4.44], [5.62, 9.06, 6.53], [6.54, 6.05, 3.69], [1.0, 4.73, 9.23], [6.79, 8.7, 5.8], [5.95, 4.72, 4.21], [5.35, 6.98, 3.4], [4.34, 2.71, 6.37]], "H": [[3.9, 0.35, 4.37], [4.1, 1.19, 2.83], [8.53, 9.46, 0.29], [9.67, 2.44, 7.03], [0.1, 10.0, 8.74], [6.64, 4.78, 1.26], [4.91, 6.75, 2.43], [5.09, 2.21, 1.78], [10.15, 4.05, 1.1], [6.97, 6.53, 4.59], [7.97, 0.6, 5.31], [4.45, 6.79, 7.57], [4.62, 8.87, 4.1], [3.59, 7.36, 5.48], [7.57, 0.88, 6.97], [3.17, 5.75, 3.52], [8.01, 5.76, 6.7], [4.62, 6.69, 4.15], [5.5, 6.55, 6.12], [9.85, 2.04, 5.36], [8.34, 4.65, 1.03], [4.74, 9.36, 5.97]], "N": [[1.23, 9.18, 4.47], [3.49, 8.9, 10.08], [2.23, 6.51, 0.87], [4.77, 6.36, 9.87], [1.15, 1.36, 3.04], [9.7, 1.5, 0.8], [7.58, 1.36, 9.28], [1.45, 9.01, 1.78], [0.58, 6.45, 3.11], [9.27, 10.09, 3.07], [6.57, 7.94, 1.13], [9.56, 7.19, 0.78], [3.43, 3.83, 0.16], [2.54, 6.87, 8.42], [7.49, 6.19, 9.36], [1.71, 1.41, 5.71], [4.62, 1.25, 9.41], [5.99, 3.75, 9.27], [2.35, 1.2, 0.68], [2.27, 2.35, 8.32]], "Si": [[7.95, 9.87, 9.27], [5.79, 5.12, 6.04], [9.12, 6.04, 3.93], [3.16, 2.16, 9.8], [8.43, 0.98, 2.09], [0.73, 4.53, 3.28], [0.99, 1.98, 1.45], [0.75, 7.54, 4.61], [8.61, 8.33, 6.43], [1.98, 4.8, 0.45], [2.93, 1.58, 6.94], [0.89, 10.15, 5.92], [3.0, 9.81, 1.21], [1.88, 3.97, 7.9], [1.1, 4.67, 5.78], [7.36, 4.6, 8.62], [8.07, 7.41, 1.77], [2.22, 2.06, 4.22], [9.0, 2.21, 9.7], [9.16, 6.68, 9.41], [0.88, 7.35, 1.55], [6.09, 2.08, 9.87], [7.34, 2.95, 2.56], [8.4, 8.69, 3.59], [0.72, 9.97, 3.05], [5.67, 9.34, 1.9], [6.26, 7.31, 9.84], [5.06, 2.56, 4.67], [4.55, 4.68, 9.41], [4.19, 9.9, 8.83], [8.24, 3.63, 5.49], [3.26, 7.23, 9.93], [1.26, 7.64, 7.55]]}}, "density": {"method": "It's an input.", "g_per_cm3": 2.58}, "pressure": {"method": "The static pressure at that density, in r²SCAN+rVV10 by our DFT code.", "known_error": "It was within 1.5 GPa of VASP's in 19 films. It depends on the quench, and isn't a prediction of a deposited film's stress.", "gpa": 3.2}, "thermal_conductivity": {"method": "Calculated by the harmonic theory of Allen and Feldman, in r²SCAN+rVV10 without spin, by our plane-wave PAW DFT code. That relaxed the cell's atoms again at its volume, to 0.003 eV/Å, and found its force constants by perturbation theory, at 500 eV and the k-point (¼, ¼, ¼). They were interpolated to 4×4×4 wavevectors. The long-ranged forces of the Born charges are left out in this cell, where the filled and empty levels at that k-point, which may be a defect's, lie within 0.5 eV, and the levels there are smeared by 0.05 eV. A mode's diffusivity sums its couplings to the others by the heat flux, and we gave that sum's delta function a Gaussian's standard deviation of 2 meV, which is four spacings of the lower half of the modes. The modes have Bose–Einstein statistics, and the structure is frozen at every temperature. Anharmonicity, the long free paths of sound waves, any electrons' heat and a film's interfaces are left out.", "known_error": "It failed its check, and can read far too low. For 17 films of silicon nitride, silicon and carbon at room temperature, it gave a median 0.7 of the measured value, and 0.4 to 1.0 for eight in ten. It told them apart no better than one constant does. Hydrogenated silicon came out at a third of the measured value, and a bulk diamond-like carbon at under a tenth. Three carbon films read 0.8 to 1.5 at room temperature, and 0.4 to 0.9 at 100 K.", "cautions": ["Some of these results are doubtful; see the notes after them."], "at_300_k_w_per_m_k": 1.19, "along_x_y_and_z_at_300_k_w_per_m_k": [1.14, 1.38, 1.04], "by_temperature_w_per_m_k": {"100 K": 0.467, "150 K": 0.742, "200 K": 0.942, "250 K": 1.08, "300 K": 1.19, "400 K": 1.31, "500 K": 1.39, "600 K": 1.43}, "notes_on_the_results": {"cautions": ["In this cell, halving or doubling the Gaussian changes the value at 100 K by 17%."]}}, "run_times": ["r²SCAN+rVV10 relaxation, perturbation theory and Allen–Feldman sums in our DFT code (113 atoms): 498 s on 16 vCPUs (AMD EPYC)."]}